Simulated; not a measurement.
{"formula": "Zr3Ti2Co4", "space_group": "C2/m", "property": "orbital make-up of the electronic states", "method": {"name": "r²SCAN, with Löwdin's projections of the states", "program": "our DFT code", "known_error": "In our tests on 61 crystals, our DFT code and VASP agreed within 0.05 eV on a centre and 1 point on a share nine times in ten, but another choice of orbitals often changes a share by 10 to 60% of itself, and typically moves a centre by 0.1 eV, or by 0.3 for an early metal's d and 0.7 for a metal's p."}, "notes": ["Our DFT code projects the states on free atoms' orbitals, made orthogonal by Löwdin's method, and our own script averages over energy, so counts and shares are approximate.", "A shell's centre is the mean energy of the middle 80% of its filled states, over all its element's atoms, and its marks are the means around their 10% and 90% points. Its count includes its share of the bonds, so a formally empty shell has one too.", "Energies are from the Fermi level, and states are counted down to −12 eV, or −17 for Zr 4d and Ti 3d. A shell may have gaps between its marks, so its centre is a mean and needn't be a level. Weight in a distant band can pull a mark far out, and the centre too.", "Densities of states are of both spins, and are converged to about 5%, except beside narrow peaks and in dips. Those at the Fermi level are averaged over about 0.1 eV, so beside a steep edge they take in its tail.", "The rest of the states lies in shells that aren't named, such as most elements' outer s, or in no orbital, as between the atoms. Most metals' empty p shells aren't projected on, so their neighbours' counts and shares take in part of that weight.", "The remaining notes are on the crystal's structure and ground state.", "r²SCAN puts the magnetic metals Cr, Fe and Co too low in energy beside many of their compounds, so one that has been made can seem unstable, most of all where that element is among its competing phases."], "caution": "The crystal's structure or ground state is in some doubt; see the notes after the results.", "structure": {"cell": {"a": 9.092, "b": 3.951, "c": 8.036, "beta": 97.31}, "sites": [["Zr", "2a", 0, 0, 0], ["Zr", "4i", 0.3705, 0, 0.6145], ["Ti", "4i", 0.3238, 0, 0.2086], ["Co", "4i", 0.0813, 0, 0.6308], ["Co", "4i", 0.2944, 0, 0.9096]], "relaxed_in": "r²SCAN", "starting_structure": "a calculated one from the Alexandria database"}, "values": {"filled_shells": {"Zr 4d": {"electrons_per_atom": 3.1, "centre_eV": -2.1, "lower_mark_eV": -3.8, "upper_mark_eV": -0.4}, "Ti 3d": {"electrons_per_atom": 2.9, "centre_eV": -2.02, "lower_mark_eV": -3.6, "upper_mark_eV": -0.4}, "Co 3d": {"electrons_per_atom": 7.9, "centre_eV": -1.99, "lower_mark_eV": -3.2, "upper_mark_eV": -0.8}}, "states_at_the_fermi_level_per_eV_per_atom": 0.7, "mean_states_per_eV_per_atom_in_ranges_from_the_fermi_level": {"−1.5 to 0 eV": 1.25, "−0.3 to 0 eV": 0.75, "0 to 0.3 eV": 0.85, "0 to 1.5 eV": 1.04}, "shares_at_the_fermi_level_percent": {"Zr 4d": 34, "Co 3d": 30, "Ti 3d": 19, "the rest": 16}, "states_at_the_fermi_level_per_eV_per_atom_of_its_element": {"Zr 4d": 0.71, "Ti 3d": 0.61, "Co 3d": 0.48}}, "ground_state": {"method": "r²SCAN", "program": "our DFT code", "energy_above_hull_meV_per_atom": 163, "magnetic_order": "antiferromagnetic", "kind_of_order_is_decided_in_this_method": false}, "notes_on_the_results": {"notes": ["Within 1.5 eV of the Fermi level the density of states, per eV and atom and averaged over about 0.1 eV, is highest (2.14) at −1.40 eV. Within 1.5 eV of the Fermi level it is lowest (0.70) at the Fermi level.", "The remaining notes are on the crystal's structure and ground state.", "The magnetic order is undecided, since the lowest states are too close to rank with confidence. DFT often gives a metal weak moments that the real one lacks, so this one's may not be real."]}, "run_times": {"this_property": ["Our DFT code, r²SCAN single point with density of states (18 atoms, 405 k-points, 2,312-point k-mesh for the density of states, spin-polarised): 2.8 min on 16 vCPUs (AMD EPYC)."]}}